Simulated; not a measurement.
{"formula": "RbAgMnCl4", "space_group": "P2_1/m", "property": "relaxed structure and formation energy", "method": {"name": "r²SCAN+U+rVV10 (U = 1.7 eV on Mn)", "program": "dft", "known_error": "On oxides and halides with a U in our tests, it missed measured formation enthalpies by 0.03 eV per atom and volumes by 2% on average. Its competing phases and elements may have used any of our builds. Put on one zero, their energies agreed within 0.13 meV per atom in nine of ten, but about one magnetic run in fifty ended in another state."}, "notes": ["A learned potential took the relaxation's first steps, and DFT finished it. No distortion of lower symmetry was looked for, except any that an order of spins or orbitals brings, so the crystal may be unstable against one.", "The hull is built from a list of measured and predicted phases of these elements, in the same method. Most of those were relaxed by a learned potential and then loosely by DFT, which in a few left the potential's cell as it was.", "The energies of the metals with a U, and of O₂, F₂ and Cl₂, each have a shift that is fitted to measured formation enthalpies.", "A label such as Cl1 counts that element's sites, in the structure's order.", "The formation energy is relative to bcc Rb, fcc Ag, Mn's fitted energy and Cl₂'s fitted energy.", "Our list of phases has no other structure of this formula, so none was compared.", "In our tests on five chlorides and bromides, the gap in r²SCAN with a U was up to 1.5 eV too narrow.", "r²SCAN+U+rVV10 can choose the wrong magnetic order, or give one to a crystal that really has none."], "values": {"formation_energy_eV_per_atom": -1.484, "energy_above_hull_meV_per_atom": 73, "band_gap_eV": 3.47, "gap_is_direct": false, "least_direct_gap_eV": 3.49, "density_g_per_cm3": 3.47, "volume_Å3_per_atom": 26.67, "magnetic_order": "antiferromagnetic", "kind_of_order_is_decided_in_this_method": true, "net_moment_μB_per_formula_unit": 0.0, "dimensions_of_bonding": 3, "is_polar": false, "nearest_neighbours_Å": {"Mn–Cl": 2.34, "Ag–Cl": 2.56, "Rb–Cl": 3.23}, "neighbours": {"Rb": "9 Cl at 3.23 to 3.56 Å", "Ag": "5 Cl (1 at 2.56, 2 at 2.70 and 2 at 2.80 Å) and 1 Mn at 3.12 Å", "Mn": "4 Cl (2 at 2.34 and 2 at 2.40 Å) and 1 Ag at 3.12 Å [MnCl₄ tetrahedron, angles 94 to 121°]", "Cl1": "1 Mn at 2.34 Å and 4 Rb (1 at 3.26 and 3 at 3.56 Å)", "Cl2": "1 Mn at 2.34 Å, 1 Ag at 2.56 Å (Mn–Cl–Ag 95°) and 1 Rb at 3.23 Å", "Cl3": "1 Mn at 2.40 Å, 2 Ag at 2.70 and 2.80 Å and 2 Rb at 3.44 and 3.49 Å"}, "shortest_distances_of_other_pairs_Å": {"Rb–Mn": 3.85}, "lowest_mixture_of_other_formulas": [{"formula": "RbMnCl3", "space_group": "P6_3/mmc", "share_of_atoms": 0.714, "formation_energy_eV_per_atom": -1.933, "structure_is_from": "the Materials Project"}, {"formula": "AgCl", "space_group": "Fm-3m", "share_of_atoms": 0.286, "formation_energy_eV_per_atom": -0.617, "structure_is_from": "the Materials Project"}], "energy_above_that_mixture_meV_per_atom": 73}, "structure": {"cell": {"a": 6.255, "b": 6.993, "c": 8.875, "beta": 105.9}, "sites": [["Rb", "2e", 0.2614, 0.25, 0.442], ["Ag", "2e", 0.3279, 0.25, 0.9744], ["Mn", "2e", 0.729, 0.25, 0.829], ["Cl", "2e", 0.8486, 0.25, 0.6009], ["Cl", "2e", 0.9837, 0.25, 0.077], ["Cl", "4f", 0.4565, -0.0007, 0.7852]], "relaxed_in": "r²SCAN+U+rVV10 (U = 1.7 eV on Mn)", "before_relaxation": {"source": "a calculated one from the Alexandria database", "space_group": "P2_1/m", "cell": {"a": 6.438, "b": 7.423, "c": 8.982, "beta": 105.01}, "sites": [["Rb", "2e", 0.2472, 0.25, 0.4351], ["Ag", "2e", 0.3546, 0.25, 0.9865], ["Mn", "2e", 0.7248, 0.25, 0.8216], ["Cl", "2e", 0.8296, 0.25, 0.5915], ["Cl", "2e", 0.9879, 0.25, 0.0547], ["Cl", "4f", 0.4698, 0.0084, 0.7886]]}}, "notes_on_the_results": {"notes": ["Through its 5 Cl, Ag shares edges with 2 Ag and 1 Mn, and corners with 3 Mn. Through its 4 Cl, Mn shares an edge with 1 Ag, and corners with 3 Ag. That count leaves out Rb.", "Occupations of the d shells' natural orbitals, out of 1 for each spin, with U = 1.7 eV on Mn: Mn, majority 1.00 × 2, 0.99 × 3 and minority 0.08 × 2, 0.07, 0.04, 0.03.", "The band gap is indirect, from the zone-boundary point k = (0, 0, 0.5) to Γ. The least direct gap lies at Γ. Here k is in the reciprocal axes of the conventional cell."]}, "run_times": {"relaxation_and_ground_state": ["The learned potential PET-OMat, first guess at the structure, which DFT may not use (14 atoms): 11 s on 4 vCPUs (AMD EPYC).", "r²SCAN+U+rVV10 single point, 5 runs (14 atoms, 24 k-points, spin-polarised): from 11 s to 17 s (both of those: light settings) on 4 vCPUs (AMD EPYC), summing to 64 s.", "r²SCAN+U+rVV10 single point, 10 runs (spin-polarised): from 7 s (28 atoms, 12 k-points, light settings) to 49 s (14 atoms, 120 k-points) on 16 vCPUs, summing to 2.5 min.", "r²SCAN+U+rVV10 relaxation (14 atoms, 24 k-points, spin-polarised, 6 steps): 22 s on 16 vCPUs (Intel Xeon).", "r²SCAN+U+rVV10 single point with band energies, 2 runs (14 atoms, 120 k-points, spin-polarised): 41 s (bands at 85 k-points) and 52 s (bands at 36 k-points) on 16 vCPUs (Intel Xeon).", "Together these used 75 vCPU-minutes."]}}